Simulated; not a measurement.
{"formula": "ZrAt2Cl", "space_group": "Cmcm", "property": "band gap", "method": {"name": "HSE06, without phonons or spin–orbit coupling, but for the values that name the coupling", "program": "dft", "known_error": "In our tests HSE06 closed several narrow gaps, of up to 0.3 eV, and an optical one of 0.75 eV. A zero can also be false where the real crystal has a lower symmetry."}, "notes": ["The calculation keeps the crystal's symmetry, so it could miss a gap that needs orbitals or charges to order, or atoms to pair.", "The remaining notes are on the crystal's structure and ground state.", "Nearly all the compounds of At from which the hull is built are copies of like elements' compounds, so a missing competing phase is likelier than usual.", "Spin–orbit coupling, left out unless a result names it, is strong in At. In our r²SCAN tests it raised four astatides' formation energies by 0.2 eV per At atom, lowered KAtF₄'s by as much, and narrowed the astatides' gaps by up to 0.9 eV."], "structure": {"cell": {"a": 13.822, "b": 6.646, "c": 6.352}, "sites": [["Zr", "4a", 0, 0, 0], ["At", "8g", 0.1559, 0.2075, 0.25], ["Cl", "4c", 0, 0.7016, 0.25]], "relaxed_in": "r²SCAN+rVV10", "starting_structure": "a guess, made by putting other elements into another crystal's structure, with its cell estimated from like compounds, by learned potentials and a fit to DFT's volumes"}, "values": {"band_gap_eV": 0.0, "band_gap_with_spin_orbit_eV": 0.0}, "ground_state": {"method": "r²SCAN+rVV10", "program": "dft", "energy_above_hull_meV_per_atom": 8, "band_gap_eV": 0.0, "band_gap_with_spin_orbit_eV": 0.0, "magnetic_order": "none"}, "notes_on_the_results": {"notes": ["The valence and conduction bands overlap, by at least 0.37 eV.", "When HSE06 is made self-consistent with spin–orbit coupling, any gap is still under 0.05 eV."]}, "run_times": {"this_property": ["HSE06 single point with band energies (8 atoms, 48 k-points, bands at 6 k-points): 40 s on 16 vCPUs (Intel Xeon).", "HSE06+SOC single point with band energies (8 atoms, 48 k-points, bands at 2 k-points): 13 min on 32 vCPUs (Intel Xeon).", "Together these used 7.2 vCPU-hours."]}}